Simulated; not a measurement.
{"formula": "AgBiSe2", "space_group": "P-3m1", "property": "electric field gradients and quadrupole couplings", "method": {"name": "r²SCAN+rVV10", "program": "dft", "known_error": "In our tests on 74 crystals, 83 quadrupole couplings of various elements lay typically 10% from the measured ones, and within 25% four times in five, though small ones can be far off."}, "notes": ["The gradients are for atoms at rest. Vzz is the tensor's principal value of largest size. A coupling is the size of eQVzz/h, for the isotope's tabulated quadrupole moment Q (Stone, IAEA, INDC(NDS)-0833, 2021, and for Bi arXiv:2503.19488). The gradients are calculated with harder PAW data than usual, which can change the gradients at elements other than Bi by about a tenth.", "Spin–orbit coupling is left out, which can move the gradients at and beside Bi. In our tests it moved some heavy elements' by next to nothing, and Bi's in Bi₂Se₃ by over half.", "The remaining notes are on the crystal's structure and ground state.", "A crystal with this formula and space group has been made, but this one began from another, predicted structure, and needn't have the same arrangement of atoms.", "r²SCAN+rVV10 puts Cu's and Ag's filled d levels too high, so such a compound's gap is typically 0.6 to 1.1 eV too narrow, and can close.", "With spin–orbit coupling a gap in r²SCAN+rVV10 is usually too narrow, so it needn't be nearer the real one than the gap without."], "values": {"sites": {"Ag": {"Vzz_1e21_V_per_m2": 1.02, "asymmetry": 0.0}, "Bi": {"Vzz_1e21_V_per_m2": 11.2, "asymmetry": 0.0, "Vzz_axis": "along c", "isotope": "209Bi", "quadrupole_coupling_size_MHz": 115, "highest_NQR_line_MHz": 19.1}, "Se": {"Vzz_1e21_V_per_m2": 1.62, "asymmetry": 0.0}}}, "structure": {"cell": {"a": 4.105, "c": 6.785}, "sites": [["Ag", "1a", 0, 0, 0], ["Bi", "1b", 0, 0, 0.5], ["Se", "2d", "1/3", "2/3", 0.2376]], "relaxed_in": "r²SCAN+rVV10", "starting_structure": "a calculated one from the Alexandria database"}, "ground_state": {"method": "r²SCAN+rVV10", "program": "dft", "energy_above_hull_meV_per_atom": 27, "magnetic_order": "none"}, "notes_on_the_results": {"notes": ["By Löwdin's projections, Bi's p orbital along the axis of Vzz holds 0.77 electrons, and the two across it 0.80 each on average. These counts move charge from anions to cations, so they compare only between sites with like neighbours, and to about 0.03 electron. In our tests an imbalance of under 0.2 electron followed the gradient poorly.", "The remaining notes are on the crystal's structure and ground state.", "The crystal lies 27 meV per atom above another structure of this formula, one from the Materials Project in space group R-3m."]}, "run_times": {"this_property": ["r²SCAN+rVV10 single point with electric field gradients (4 atoms, 450 k-points, 800 eV cutoff): 22 s on 4 vCPUs (AMD EPYC).", "r²SCAN+rVV10 single point (4 atoms, 450 k-points): 10 s on 4 vCPUs (AMD EPYC).", "Together these used 2.1 vCPU-minutes."]}}